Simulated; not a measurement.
{"formula": "Rb2AmO3", "space_group": "C2/m", "property": "band gap", "method": {"name": "HSE06, without phonons or spin–orbit coupling", "program": "our DFT code", "known_error": "We have no test on such magnets, and in our tests on four magnetic dioxides of actinides HSE06 missed the measured gap by 0.3 eV on average."}, "notes": ["The least direct gap is taken within one spin.", "With americium this gap may depend on the code: in our one test, of its diiodide, VASP's was 0.4 eV narrower than our DFT code's.", "HSE06's band edges were sought on its k-mesh, at points where the ground state's bands lie at or near their edges, and where its own levels pointed to a narrower gap. So a place that symmetry doesn't fix is usually taken from those bands, and is only rough.", "HSE06 with spin–orbit coupling isn't set up here for magnets.", "Spin–orbit coupling, which is left out, splits a partly filled f shell, and may change this gap markedly.", "Coordinates of k are in the reciprocal axes of the conventional cell.", "The remaining notes are on the crystal's structure and ground state.", "A partly filled 5f shell has several states in r²SCAN, and a calculation can end in one that is up to 0.1 eV per atom above the lowest, with another gap and another ranking of the magnetic orders. In our tests against measurement, r²SCAN bound trivalent americium too weakly, by about 0.8 eV for each Am atom, and tetravalent by 0.4. So it can make americium divalent where it really isn't.", "r²SCAN puts the filled 5f levels of americium too high and the empty ones too low, so the real gap may be much wider than r²SCAN's, as it was by 1.5 to 2 eV in our tests of three dioxides.", "r²SCAN can choose the wrong magnetic order, or give one to a crystal that really has none."], "caution": "The crystal's structure or ground state is in some doubt; see the notes after the results.", "values": {"band_gap_eV": 2.17, "gap_type": "indirect", "valence_top_at": "near k = (0.42, 0, −0.18)", "conduction_bottom_at": "Γ", "least_direct_gap_eV": 2.23, "least_direct_gap_at": "near k = (0.42, 0, −0.18)", "band_gap_with_spin_orbit_eV": null}, "structure": {"cell": {"a": 6.315, "b": 10.929, "c": 6.86, "beta": 108.29}, "sites": [["Rb", "2a", 0, 0, 0], ["Rb", "2d", 0, 0.5, 0.5], ["Rb", "4g", 0, 0.3446, 0], ["Am", "4h", 0, 0.1675, 0.5], ["O", "4i", 0.1667, 0, 0.6807], ["O", "8j", 0.243, 0.1991, 0.3137]], "relaxed_in": "r²SCAN", "starting_structure": "a guess, made by putting other elements into another crystal's structure, with its cell estimated from like compounds, by learned potentials and a fit to DFT's volumes"}, "ground_state": {"method": "r²SCAN", "program": "our DFT code", "energy_above_hull_meV_per_atom": null, "band_gap_eV": 0.55, "magnetic_order": "ferromagnetic", "kind_of_order_is_decided_in_this_method": false}, "notes_on_the_results": {"notes": ["Both edges belong to the majority spin.", "The ground state has less symmetry than the structure that is given, so an edge may lie at only some of the k-points that this structure makes equivalent.", "The remaining notes are on the crystal's structure and ground state.", "The ground state's moments on americium are the spins alone, without the orbital moments that spin–orbit coupling brings. The real moments on americium, and their order, may be quite different, or they may vanish.", "The magnetic order is undecided, since the lowest states are too close to rank with confidence.", "An order of the f orbitals shifts atoms by up to 0.06 Å, which is averaged out in the structure that is given.", "The f electrons can settle in several states here, and a plain start needn't reach the lowest. So after a first relaxation and search of the magnetic orders, our DFT code searched for it, on coarse settings and with no symmetry imposed. The r²SCAN structure and order were then found again, starting from that search's orbitals, which may have less symmetry than the structure that is given. A lower state may still exist, as in a larger cell. The crystal isn't compared with competing phases, since their orbitals weren't searched in that way. The ground state wasn't run with spin–orbit coupling, since such a run can't be started from chosen orbitals here."]}, "run_times": {"this_property": ["Our DFT code, HSE06 single point with band energies, 3 runs (12 atoms, 36 k-points, bands at 5 k-points, spin-polarised): 2.7 to 6.0 min each on 16 vCPUs (Intel Xeon), summing to 12 min.", "Our DFT code, PBEsol+U single point (12 atoms, 18 k-points, spin-polarised): 24 s on 4 vCPUs (Intel Xeon).", "Our DFT code, PBEsol+U single point (12 atoms, 18 k-points, spin-polarised): 6 s on 16 vCPUs (Intel Xeon).", "Our DFT code, PBEsol+U search for the lowest filling of the orbitals (12 atoms, 18 k-points, spin-polarised, light settings): 69 s on 4 vCPUs (Intel Xeon).", "Together these used 3.4 vCPU-hours."]}}